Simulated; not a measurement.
{"material": "amorphous Ti₀.₉Sc₀.₁O₁.₉₅ on monolayer MoTe₂", "family": "amorphous insulators on monolayer channels", "design": {"channel": "MoTe2", "host": "Ti", "guest": "Sc", "share": 0.1, "nitrogen": 0}, "what": "one periodic stack of amorphous Ti₀.₉Sc₀.₁O₁.₉₅ and monolayer MoTe₂, with two interfaces", "formula": "Mo12Sc4Ti40H8O90Te24", "method": "A stack is periodic, with one perfect trigonal prismatic sheet of 12 formula units between the two faces of a film of the insulator. The film was melted and quenched alone by the learned potential PET-MAD, with every mass set to 25 u, and four hydrogens on each face, which extra anions balance (two H₂O in an oxide). Restraints kept it within 21 Å, the anions apart, and each hydrogen on an anion near its face. That potential, with D3's dispersion, laid the sheet on the film and set the stack's height. Then r²SCAN+rVV10 relaxed its atoms for up to about eight steps at Γ, and r²SCAN at one other k-point lined up the sheet and the film's middle by the potentials at their atoms. The insulator's edges are medians over 6 cells of the glass alone, which PET-MAD quenched and r²SCAN relaxed. They are from PBE0 with 1/ε∞ of exact exchange, in one snapshot of PET-MAD's zero-point and 300 K vibrations. The sheet is cut from the 2H crystal, as r²SCAN+rVV10 relaxes that. Its edges are the free sheet's in HSE06, each moved as spin–orbit coupling moves r²SCAN's. The code is our DFT code, but for the crystal, the spin–orbit shifts and the glass's ε∞, which are VASP's.", "check_against_measurements": {"summary": "This method failed its check, against 20 barriers for holes by photoemission on MoS₂ and WS₂ of one or more layers. A change of insulator was 1.31 eV off (root mean square), where 0.5 was allowed and predicting no change gives 1.28. The values were 1.0 eV off, and the worst, one each of TiO₂ and ZnO, 2.5 eV. Three changes of channel on silica were 0.95 eV off, against 0.57. Six conduction edges by internal photoemission were from 0.4 eV too low to 1.4 eV too high. These figures are from before hydrogen was tethered to the anions in the melt. The channel's gap, which the barrier for electrons subtracts, is unchecked, as are the density, the permittivity and the bonds.", "properties": {}}, "caveats": ["The barriers rest on the dipoles of the film's faces, which the potential and the assumed amount of hydrogen set, and the standard errors leave that out. The potential feels no long-range field, and nothing keeps a film unpolarised. So a stack's barriers are for the film's middle, between faces whose own can differ by 2 eV. An insulator that is grown on a sheet may meet it quite differently, and its screening of the sheet's gap isn't included.", "A stack has a gap if r²SCAN gives it over 0.3 eV at its one k-point. The others are averaged in, and the mean is unsound if they are the majority.", "By our own rule, a cell is partly crystallised if its cations' strongest Bragg peak is over half a perfect crystal's. Glassy ones have 0.15 to 0.4 of it, and some lie between.", "The hybrid's gaps of these glasses can miss those of real films by about 2 eV either way. Silica's is 9.9 eV against a measured 8.9 (Afanas'ev and Stesmans, 2000).", "The quick quench leaves defects in some films, such as molecules of water, or silicon with under four anions."], "this_stack": {"electron_barrier_ev": 0.019, "hole_barrier_ev": 3.373, "r2scan_gap_at_one_k_point_ev": 0.735}, "mean_of_all_stacks": {"electron_barrier_ev": -0.042, "hole_barrier_ev": 3.437, "percent_with_a_gap": 100.0}, "partly_crystallised": false, "strongest_bragg_peak_of_the_cations": 0.19, "closest_pair_across_without_hydrogen": {"atoms": "Te–O", "angstrom": 3.16}, "hydrogens_on_no_anion": 0, "quench_ps": 14.1, "structure_from_learned_potential": {"lattice_angstrom": [[12.271, 0.0, 0.0], [-6.135, 10.627, 0.0], [0.0, 0.0, 24.105]], "sites_fractional": [["Mo", 0.1787, 0.6768, 0.0537], ["Te", 0.8452, 0.3419, 0.9782], ["Te", 0.845, 0.3422, 0.1275], ["Mo", 0.345, 0.0085, 0.0527], ["Te", 0.0129, 0.6759, 0.9781], ["Te", 0.011, 0.6767, 0.1271], ["Mo", 0.18, 0.1765, 0.0517], ["Te", 0.8445, 0.8417, 0.9774], ["Te", 0.8457, 0.8437, 0.1269], ["Mo", 0.3458, 0.5096, 0.0537], ["Te", 0.0127, 0.1762, 0.9774], ["Te", 0.0126, 0.1744, 0.1252], ["Mo", 0.5122, 0.8428, 0.0534], ["Te", 0.1772, 0.5087, 0.9802], ["Te", 0.1778, 0.5084, 0.1277], ["Mo", 0.5127, 0.3432, 0.0531], ["Te", 0.1795, 0.0095, 0.9774], ["Te", 0.1782, 0.0094, 0.1266], ["Mo", 0.6789, 0.6763, 0.0529], ["Te", 0.3474, 0.3444, 0.9786], ["Te", 0.3453, 0.342, 0.1272], ["Mo", 0.8446, 0.0086, 0.0517], ["Te", 0.5119, 0.6762, 0.979], ["Te", 0.5128, 0.6764, 0.1278], ["Mo", 0.6792, 0.1754, 0.0527], ["Te", 0.3451, 0.8416, 0.9781], ["Te", 0.3455, 0.843, 0.1278], ["Mo", 0.8456, 0.5094, 0.0526], ["Te", 0.5119, 0.1756, 0.9785], ["Te", 0.5123, 0.1754, 0.127], ["Mo", 0.0119, 0.8431, 0.052], ["Te", 0.6787, 0.5093, 0.978], ["Te", 0.6793, 0.5097, 0.1273], ["Mo", 0.0108, 0.3415, 0.0529], ["Te", 0.6775, 0.0083, 0.9778], ["Te", 0.6801, 0.0096, 0.1273], ["O", 0.8026, 0.3873, 0.4959], ["O", 0.6259, 0.4509, 0.3719], ["Ti", 0.4467, 0.9619, 0.6689], ["O", 0.696, 0.5402, 0.7758], ["Ti", 0.0093, 0.6458, 0.3442], ["O", 0.7736, 0.798, 0.6196], ["O", 0.4126, 0.7441, 0.8368], ["O", 0.5129, 0.0565, 0.5393], ["O", 0.6026, 0.4501, 0.6296], ["Ti", 0.3181, 0.7312, 0.7794], ["O", 0.656, 0.9125, 0.4079], ["O", 0.0052, 0.9159, 0.5507], ["O", 0.0562, 0.8605, 0.6625], ["Ti", 0.9972, 0.165, 0.3241], ["Ti", 0.8666, 0.3066, 0.7017], ["O", 0.2605, 0.8389, 0.8024], ["Ti", 0.1611, 0.5024, 0.6218], ["O", 0.1068, 0.9527, 0.7746], ["O", 0.5323, 0.8203, 0.5167], ["Ti", 0.5356, 0.442, 0.5536], ["Ti", 0.3968, 0.1098, 0.425], ["Ti", 0.508, 0.4467, 0.4122], ["O", 0.6208, 0.7168, 0.8291], ["O", 0.8506, 0.6505, 0.5646], ["O", 0.6468, 0.8584, 0.7243], ["O", 0.0566, 0.3767, 0.5568], ["O", 0.7881, 0.2153, 0.5501], ["O", 0.2251, 0.9514, 0.5858], ["Ti", 0.1525, 0.6406, 0.5133], ["Ti", 0.4513, 0.6039, 0.8197], ["Ti", 0.4965, 0.7098, 0.6884], ["O", 0.5322, 0.2941, 0.7084], ["O", 0.5875, 0.4545, 0.4791], ["O", 0.223, 0.2767, 0.8572], ["Ti", 0.638, 0.2115, 0.5098], ["O", 0.045, 0.0457, 0.3292], ["Ti", 0.2912, 0.2853, 0.7895], ["O", 0.048, 0.4541, 0.6806], ["O", 0.2921, 0.9501, 0.6992], ["O", 0.8248, 0.6185, 0.6784], ["O", 0.898, 0.061, 0.479], ["O", 0.3915, 0.6191, 0.7511], ["O", 0.3173, 0.6214, 0.6428], ["Ti", 0.1545, 0.8447, 0.7542], ["O", 0.1642, 0.5763, 0.7926], ["O", 0.8751, 0.0165, 0.7971], ["Ti", 0.7577, 0.7439, 0.4306], ["O", 0.1244, 0.2979, 0.3604], ["Ti", 0.6821, 0.8168, 0.5647], ["O", 0.3105, 0.0586, 0.4881], ["O", 0.2661, 0.04, 0.374], ["O", 0.3688, 0.3767, 0.5527], ["O", 0.3784, 0.2768, 0.4157], ["O", 0.7614, 0.9847, 0.5765], ["O", 0.6236, 0.024, 0.6615], ["Ti", 0.098, 0.971, 0.3804], ["O", 0.8903, 0.4244, 0.754], ["O", 0.5496, 0.7444, 0.3223], ["O", 0.4088, 0.7425, 0.417], ["O", 0.8276, 0.647, 0.4462], ["O", 0.1328, 0.1219, 0.4323], ["Ti", 0.9264, 0.3441, 0.5081], ["O", 0.8416, 0.815, 0.7569], ["Ti", 0.8373, 0.6595, 0.75], ["Ti", 0.233, 0.2978, 0.413], ["O", 0.9676, 0.6206, 0.2718], ["O", 0.0546, 0.5024, 0.4668], ["O", 0.1298, 0.202, 0.7495], ["O", 0.8985, 0.1978, 0.6543], ["Sc", 0.7358, 0.4491, 0.4353], ["O", 0.3414, 0.1705, 0.7797], ["Ti", 0.3437, 0.9632, 0.5365], ["O", 0.0363, 0.0714, 0.6604], ["O", 0.3604, 0.8534, 0.6092], ["O", 0.7979, 0.8183, 0.3609], ["O", 0.8905, 0.4873, 0.3819], ["O", 0.605, 0.6104, 0.5639], ["Ti", 0.7998, 0.0868, 0.4319], ["Ti", 0.7643, 0.1136, 0.6126], ["Ti", 0.7079, 0.8839, 0.333], ["O", 0.9964, 0.6828, 0.7726], ["Ti", 0.1992, 0.3257, 0.5482], ["Ti", 0.0278, 0.0368, 0.4925], ["O", 0.3337, 0.5212, 0.8769], ["O", 0.4399, 0.9847, 0.4238], ["Ti", 0.6307, 0.0271, 0.7459], ["Ti", 0.459, 0.6508, 0.3808], ["O", 0.263, 0.139, 0.6599], ["Ti", 0.7392, 0.6374, 0.6197], ["O", 0.5838, 0.6399, 0.4203], ["O", 0.7672, 0.8071, 0.4987], ["O", 0.37, 0.4733, 0.3833], ["O", 0.746, 0.9317, 0.2606], ["Ti", 0.3977, 0.7375, 0.5685], ["O", 0.6363, 0.9544, 0.8172], ["O", 0.3416, 0.3539, 0.7116], ["Ti", 0.5994, 0.2907, 0.6379], ["O", 0.5822, 0.297, 0.559], ["Ti", 0.7213, 0.8524, 0.7868], ["O", 0.4411, 0.4488, 0.802], ["Ti", 0.048, 0.562, 0.7456], ["O", 0.6681, 0.0833, 0.4644], ["Sc", 0.1663, 0.7892, 0.633], ["Sc", 0.9975, 0.0042, 0.7406], ["O", 0.1926, 0.3604, 0.6272], ["Ti", 0.1027, 0.9922, 0.618], ["O", 0.9859, 0.8927, 0.4458], ["O", 0.4328, 0.8346, 0.7184], ["Ti", 0.0062, 0.4344, 0.3897], ["Ti", 0.5187, 0.9002, 0.4501], ["O", 0.5786, 0.2395, 0.445], ["O", 0.0556, 0.8044, 0.3583], ["O", 0.1079, 0.6219, 0.5878], ["Ti", 0.1947, 0.2426, 0.6777], ["O", 0.9125, 0.2717, 0.438], ["O", 0.9478, 0.3236, 0.3255], ["O", 0.5749, 0.6218, 0.6886], ["O", 0.5115, 0.0693, 0.7421], ["O", 0.7797, 0.1688, 0.7495], ["O", 0.1283, 0.1576, 0.5499], ["O", 0.9801, 0.1755, 0.2489], ["O", 0.0667, 0.729, 0.4992], ["O", 0.7465, 0.2931, 0.6524], ["O", 0.837, 0.075, 0.3554], ["O", 0.2744, 0.588, 0.5394], ["O", 0.1623, 0.7088, 0.7048], ["O", 0.5373, 0.7706, 0.6145], ["Sc", 0.5411, 0.4613, 0.7269], ["O", 0.3071, 0.8019, 0.5102], ["Ti", 0.384, 0.1348, 0.7125], ["O", 0.4722, 0.1217, 0.6411], ["O", 0.1176, 0.5853, 0.3583], ["O", 0.1981, 0.3562, 0.4729], ["Ti", 0.9389, 0.7566, 0.5095], ["H", 0.8163, 0.0104, 0.2479], ["H", 0.9627, 0.681, 0.2481], ["H", 0.9786, 0.2502, 0.2378], ["H", 0.8674, 0.3073, 0.3117], ["H", 0.8686, 0.0908, 0.8031], ["H", 0.5538, 0.8885, 0.8316], ["H", 0.2923, 0.5696, 0.8819], ["H", 0.2467, 0.3619, 0.8703]]}, "structure_after_r2scan": {"lattice_angstrom": [[12.271, 0.0, 0.0], [-6.135, 10.627, 0.0], [0.0, 0.0, 24.105]], "sites_fractional": [["Mo", 0.2431, 0.7692, 0.0554], ["Te", 0.9078, 0.4336, 0.9793], ["Te", 0.9073, 0.4323, 0.1298], ["Mo", 0.407, 0.0984, 0.0544], ["Te", 0.0749, 0.7668, 0.9805], ["Te", 0.0741, 0.7679, 0.1287], ["Mo", 0.2453, 0.2666, 0.0538], ["Te", 0.9074, 0.9324, 0.9787], ["Te", 0.9077, 0.9334, 0.129], ["Mo", 0.4073, 0.598, 0.0548], ["Te", 0.0754, 0.2679, 0.9806], ["Te", 0.0761, 0.2671, 0.1257], ["Mo", 0.5739, 0.9334, 0.0543], ["Te", 0.2414, 0.6031, 0.9816], ["Te", 0.2418, 0.6008, 0.1296], ["Mo", 0.5767, 0.4345, 0.0554], ["Te", 0.2419, 0.0994, 0.9786], ["Te", 0.2417, 0.0999, 0.1291], ["Mo", 0.7426, 0.7665, 0.0544], ["Te", 0.4122, 0.4337, 0.9802], ["Te", 0.4089, 0.4327, 0.1297], ["Mo", 0.9056, 0.0972, 0.0536], ["Te", 0.574, 0.7654, 0.9803], ["Te", 0.5747, 0.766, 0.1288], ["Mo", 0.743, 0.2663, 0.0543], ["Te", 0.4077, 0.9332, 0.9792], ["Te", 0.4094, 0.9346, 0.1299], ["Mo", 0.9071, 0.5984, 0.0548], ["Te", 0.5751, 0.2668, 0.9803], ["Te", 0.5754, 0.2656, 0.1288], ["Mo", 0.0744, 0.9352, 0.0541], ["Te", 0.742, 0.5995, 0.9798], ["Te", 0.7426, 0.601, 0.13], ["Mo", 0.0738, 0.4361, 0.0546], ["Te", 0.7403, 0.099, 0.979], ["Te", 0.7411, 0.0989, 0.1289], ["O", 0.7797, 0.359, 0.4929], ["O", 0.6091, 0.4392, 0.3721], ["Ti", 0.4297, 0.9394, 0.667], ["O", 0.6811, 0.5193, 0.7762], ["Ti", 0.9911, 0.6207, 0.3372], ["O", 0.7596, 0.7763, 0.6206], ["O", 0.3922, 0.7233, 0.8382], ["O", 0.4963, 0.0335, 0.544], ["O", 0.5916, 0.4315, 0.6272], ["Ti", 0.3028, 0.7146, 0.78], ["O", 0.6356, 0.8886, 0.4095], ["O", 0.9962, 0.8981, 0.5503], ["O", 0.0475, 0.8364, 0.6591], ["Ti", 0.9795, 0.1316, 0.3201], ["Ti", 0.8501, 0.2837, 0.7035], ["O", 0.2432, 0.8223, 0.799], ["Ti", 0.1444, 0.4742, 0.6232], ["O", 0.0911, 0.9348, 0.7689], ["O", 0.5166, 0.794, 0.5173], ["Ti", 0.5206, 0.422, 0.5531], ["Ti", 0.3743, 0.0945, 0.4282], ["Ti", 0.4892, 0.4275, 0.4132], ["O", 0.5994, 0.6932, 0.829], ["O", 0.8408, 0.6315, 0.5653], ["O", 0.6319, 0.8355, 0.7249], ["O", 0.0375, 0.3529, 0.5557], ["O", 0.7692, 0.1917, 0.5495], ["O", 0.2177, 0.9277, 0.5819], ["Ti", 0.1375, 0.6114, 0.5138], ["Ti", 0.4277, 0.5823, 0.8216], ["Ti", 0.4843, 0.6907, 0.6903], ["O", 0.5187, 0.2781, 0.7069], ["O", 0.5718, 0.4312, 0.4786], ["O", 0.2067, 0.2517, 0.8568], ["Ti", 0.6194, 0.1882, 0.5082], ["O", 0.0202, 0.0059, 0.3277], ["Ti", 0.2726, 0.2634, 0.7893], ["O", 0.0333, 0.4282, 0.682], ["O", 0.28, 0.9307, 0.697], ["O", 0.8106, 0.6004, 0.679], ["O", 0.8792, 0.0365, 0.4786], ["O", 0.3744, 0.6012, 0.7514], ["O", 0.3015, 0.5973, 0.6429], ["Ti", 0.1369, 0.8248, 0.7497], ["O", 0.1469, 0.56, 0.7919], ["O", 0.858, 0.9961, 0.7977], ["Ti", 0.7334, 0.7139, 0.4345], ["O", 0.1256, 0.2595, 0.3472], ["Ti", 0.6686, 0.7954, 0.5663], ["O", 0.2974, 0.0621, 0.4927], ["O", 0.2469, 0.0117, 0.3769], ["O", 0.3546, 0.362, 0.548], ["O", 0.3612, 0.2556, 0.4143], ["O", 0.7427, 0.9628, 0.5774], ["O", 0.6085, 0.0033, 0.6634], ["Ti", 0.0772, 0.941, 0.38], ["O", 0.8726, 0.4057, 0.7522], ["O", 0.5321, 0.7182, 0.3254], ["O", 0.3883, 0.7259, 0.4171], ["O", 0.8123, 0.624, 0.4497], ["O", 0.1121, 0.0984, 0.4297], ["Ti", 0.9065, 0.318, 0.5076], ["O", 0.8244, 0.7948, 0.7578], ["Ti", 0.8212, 0.6407, 0.7509], ["Ti", 0.2148, 0.2723, 0.4086], ["O", 0.959, 0.5962, 0.2645], ["O", 0.0315, 0.4779, 0.4656], ["O", 0.1138, 0.18, 0.7477], ["O", 0.8814, 0.1736, 0.6548], ["Sc", 0.7194, 0.4303, 0.4337], ["O", 0.3297, 0.1537, 0.78], ["Ti", 0.3332, 0.9453, 0.527], ["O", 0.0262, 0.048, 0.6585], ["O", 0.3468, 0.8226, 0.6121], ["O", 0.7795, 0.7905, 0.3664], ["O", 0.869, 0.4679, 0.3772], ["O", 0.5928, 0.5909, 0.5624], ["Ti", 0.7809, 0.0615, 0.4316], ["Ti", 0.7469, 0.0928, 0.6136], ["Ti", 0.6929, 0.8577, 0.3357], ["O", 0.9817, 0.6642, 0.7706], ["Ti", 0.1839, 0.3115, 0.5429], ["Ti", 0.0135, 0.0172, 0.4918], ["O", 0.3001, 0.4922, 0.8737], ["O", 0.3994, 0.954, 0.4448], ["Ti", 0.6099, 0.0055, 0.7471], ["Ti", 0.4394, 0.6308, 0.3833], ["O", 0.2539, 0.1196, 0.6586], ["Ti", 0.7277, 0.6156, 0.619], ["O", 0.5585, 0.6166, 0.4268], ["O", 0.7564, 0.789, 0.5001], ["O", 0.3523, 0.4534, 0.3838], ["O", 0.7362, 0.9005, 0.2647], ["Ti", 0.3788, 0.7065, 0.5709], ["O", 0.6192, 0.9328, 0.8179], ["O", 0.326, 0.3342, 0.7108], ["Ti", 0.5858, 0.2701, 0.6372], ["O", 0.5661, 0.2743, 0.558], ["Ti", 0.703, 0.8305, 0.789], ["O", 0.4214, 0.4294, 0.8019], ["Ti", 0.0323, 0.5432, 0.7438], ["O", 0.6435, 0.0577, 0.4635], ["Sc", 0.1538, 0.7639, 0.6277], ["Sc", 0.9779, 0.986, 0.7392], ["O", 0.1771, 0.3361, 0.6244], ["Ti", 0.0978, 0.9714, 0.617], ["O", 0.9786, 0.8705, 0.4474], ["O", 0.4233, 0.8215, 0.7207], ["Ti", 0.9809, 0.4131, 0.3897], ["Ti", 0.5003, 0.8752, 0.455], ["O", 0.5575, 0.2143, 0.4433], ["O", 0.0339, 0.774, 0.3575], ["O", 0.0907, 0.5911, 0.5877], ["Ti", 0.1821, 0.2198, 0.6759], ["O", 0.8924, 0.2455, 0.4381], ["O", 0.9381, 0.2928, 0.3309], ["O", 0.5587, 0.5995, 0.6893], ["O", 0.4954, 0.0542, 0.7441], ["O", 0.7611, 0.1473, 0.7506], ["O", 0.1137, 0.1435, 0.5454], ["O", 0.9473, 0.1332, 0.2472], ["O", 0.0576, 0.7082, 0.5022], ["O", 0.7319, 0.27, 0.6522], ["O", 0.823, 0.0448, 0.3579], ["O", 0.2572, 0.5544, 0.5398], ["O", 0.1444, 0.6866, 0.7013], ["O", 0.5227, 0.7461, 0.6151], ["Sc", 0.5229, 0.4412, 0.7297], ["O", 0.2907, 0.7683, 0.5152], ["Ti", 0.376, 0.1152, 0.7145], ["O", 0.4626, 0.1031, 0.6423], ["O", 0.0951, 0.5572, 0.356], ["O", 0.1712, 0.3319, 0.4671], ["Ti", 0.9308, 0.7381, 0.5095], ["H", 0.7996, 0.9758, 0.2457], ["H", 0.9611, 0.6525, 0.2359], ["H", 0.9965, 0.1849, 0.2159], ["H", 0.9173, 0.3123, 0.2952], ["H", 0.8526, 0.0693, 0.8078], ["H", 0.5379, 0.8702, 0.8344], ["H", 0.2493, 0.5305, 0.8818], ["H", 0.2249, 0.3344, 0.8719]]}, "definitions": "The barrier for holes is the channel's valence edge less the insulator's, and that for electrons is the insulator's conduction edge less the channel's. By our own rule, the glass's valence edge passes over one filled level for every 20 anions, which in oxides usually puts it 0.2 to 0.7 eV under the highest, and with nitrogen can put it further. Its conduction edge passes over up to as many empty levels that are spread over fewer than ten atoms.", "run_times": ["r²SCAN and HSE06 on the channel in our DFT code, 2 runs (3 to 12 atoms): 17 to 235 s each on 16 vCPUs (AMD EPYC, Intel Xeon).", "melt, quench and vibrations of the glass with PET-MAD, 6 runs (106 atoms): 1,578 to 1,669 s each on 4 vCPUs (AMD EPYC).", "r²SCAN relaxation of the glass in our DFT code, 6 runs (106 atoms): 140 to 824 s each on 16 vCPUs (AMD EPYC, Intel Xeon).", "levels of the glass in our DFT code, once with HSE06 and twice with dielectric-dependent PBE0, 6 runs (106 atoms): 296 to 1,146 s each on 16 vCPUs (AMD EPYC, Intel Xeon).", "melt and quench of the film with PET-MAD, 16 runs (142 atoms): 2,357 to 2,629 s each on 4 vCPUs (AMD EPYC).", "relaxation of the sheet on the film with PET-MAD and D3, 16 runs (178 atoms): 310 to 706 s each on 4 vCPUs (AMD EPYC, Intel Xeon).", "r²SCAN+rVV10 relaxation of the stack in our DFT code, 16 runs (178 atoms): 113 to 426 s each on 16 vCPUs (AMD EPYC, Intel Xeon)."]}